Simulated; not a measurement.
{"formula": "Sn4Sb2TeSe", "space_group": "Fmm2", "property": "Bader charges", "method": {"name": "r²SCAN+rVV10, with Bader's analysis of the density", "program": "our DFT code", "known_error": "In our tests on over 100 crystals, our DFT code's and VASP's mean charges of an element differed by 0.01 e in the median, and by about 0.3 e at most, in perchlorates, where our DFT code's match a calculation with all the electrons."}, "notes": ["Sites are numbered by element in the order of the structure's list, and are given only where an element's atoms differ by 0.05 e or more.", "A Bader charge is not an oxidation state: in a salt it's usually smaller, and in an alloy it also counts how the atoms share the space.", "Our own script averages the atoms' charges, and gives any maximum of the density on a bond between two like atoms of a non-metal or metalloid to those atoms.", "Electrons between the atoms, as in an electride, count as an atom's unless the density has a maximum there.", "The values leave out spin–orbit coupling."], "structure": {"cell": {"a": 8.636, "b": 12.304, "c": 8.707}, "sites": [["Sn", "8c", 0, 0.2449, 0], ["Sn", "8d", 0.2374, 0, 0.2359], ["Sb", "8b", 0.25, 0.25, 0.2539], ["Te", "4a", 0, 0, 0.501], ["Se", "4a", 0, 0, 0.016]], "relaxed_in": "r²SCAN+rVV10", "starting_structure": "a calculated one from the Alexandria database"}, "values": {"mean_charges_e": {"Sn": 0.57, "Sb": -0.38, "Te": -0.64, "Se": -0.87}, "charges_of_unlike_sites_e": {"Sn1": 0.5, "Sn2": 0.64}, "mean_basin_volumes_Å3": {"Sn": 25.3, "Sb": 32.5, "Te": 34.8, "Se": 30.2}}, "ground_state": {"method": "r²SCAN+rVV10", "program": "our DFT code", "energy_above_hull_meV_per_atom": 37, "magnetic_order": "none"}, "run_times": {"this_property": ["Our DFT code, r²SCAN+rVV10 single point with Bader charges (8 atoms, 400 k-points): 19 s on 16 vCPUs (AMD EPYC)."]}}